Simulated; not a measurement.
{"formula": "La2MnRh4Ge3", "space_group": "P-4m2", "property": "Bader charges", "method": {"name": "r²SCAN, with Bader's analysis of the density", "program": "our DFT code", "known_error": "In our tests on over 100 crystals, our DFT code's and VASP's mean charges of an element differed by 0.01 e in the median, and by about 0.3 e at most, in perchlorates, where our DFT code's match a calculation with all the electrons."}, "notes": ["Sites are numbered by element in the order of the structure's list, and are given only where an element's atoms differ by 0.05 e or more.", "A Bader charge is not an oxidation state: in a salt it's usually smaller, and in an alloy it also counts how the atoms share the space.", "Our own script averages the atoms' charges, and gives any maximum of the density on a bond between two like atoms of a non-metal or metalloid to those atoms.", "Electrons between the atoms, as in an electride, count as an atom's unless the density has a maximum there.", "The remaining notes are on the crystal's structure and ground state.", "r²SCAN can give a metal moments that are too large, or that the real one lacks, and can choose the wrong order."], "values": {"mean_charges_e": {"La": 1.59, "Mn": 0.64, "Rh": -0.9, "Ge": -0.08}, "charges_of_unlike_sites_e": {"Rh1": -0.64, "Rh2": -0.65, "Rh3": -1.15, "Ge1": -0.13, "Ge2": -0.05}, "mean_basin_volumes_Å3": {"La": 20.8, "Mn": 12.9, "Rh": 20.3, "Ge": 16.7}}, "structure": {"cell": {"a": 4.224, "c": 10.419}, "sites": [["La", "2g", 0, 0.5, 0.2504], ["Mn", "1a", 0, 0, 0], ["Rh", "1c", 0.5, 0.5, 0.5], ["Rh", "1d", 0, 0, 0.5], ["Rh", "2g", 0, 0.5, 0.8672], ["Ge", "1b", 0.5, 0.5, 0], ["Ge", "2g", 0, 0.5, 0.6264]], "relaxed_in": "r²SCAN", "starting_structure": "a calculated one from the Alexandria database"}, "ground_state": {"method": "r²SCAN", "program": "our DFT code", "energy_above_hull_meV_per_atom": 0, "magnetic_order": "antiferromagnetic"}, "run_times": {"this_property": ["Our DFT code, r²SCAN single point with Bader charges (20 atoms, 243 k-points, spin-polarised): 94 s on 16 vCPUs (AMD EPYC)."]}}